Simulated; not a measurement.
{"formula": "MgPt2Zn2Ga2", "space_group": "R-3m", "property": "relaxed structure and formation energy", "method": {"name": "r²SCAN", "program": "our DFT code", "known_error": "On alloys and other crystals with few anions or none in our tests, it missed measured formation enthalpies by 0.05 eV per atom and volumes by 1.5% on average. Its competing phases and elements may have used any of our builds. Put on one zero, their energies agreed within 0.13 meV per atom in nine of ten, but about one magnetic run in fifty ended in another state."}, "notes": ["A learned potential took the relaxation's first steps, and DFT finished it. No distortion of lower symmetry was looked for, except any that an order of spins or orbitals brings, so the crystal may be unstable against one.", "The values with spin–orbit coupling rest on a further run, with no atom moved. All the others leave it out. In our tests on six compounds, our DFT code and VASP differed by 0.01 eV per atom on average in the coupling's effect on the formation energy.", "The hull is built from a list of measured and predicted phases of these elements, in the same method. Most of those were relaxed by a learned potential and then loosely by DFT, which in a few left the potential's cell as it was.", "In our tests the cohesive energies of 22 transition metals missed by 0.4 eV per atom on average, and a compound carries its elements' errors in proportion.", "The states at the Fermi level are averaged over about 0.1 eV.", "The formation energy is relative to hcp Mg, fcc Pt, hcp Zn and α-Ga.", "Our list of phases has no other structure of this formula, so none was compared."], "structure": {"cell": {"a": 4.328, "c": 20.558}, "sites": [["Mg", "3a", 0, 0, 0], ["Pt", "6c", 0, 0, 0.2588], ["Zn", "6c", 0, 0, 0.1347], ["Ga", "6c", 0, 0, 0.3993]], "relaxed_in": "r²SCAN", "before_relaxation": {"source": "a calculated one from the Alexandria database", "space_group": "R-3m", "cell": {"a": 4.378, "c": 20.699}, "sites": [["Mg", "3a", 0, 0, 0], ["Pt", "6c", 0, 0, 0.2598], ["Zn", "6c", 0, 0, 0.1351], ["Ga", "6c", 0, 0, 0.3991]]}}, "values": {"formation_energy_eV_per_atom": -0.58, "energy_above_hull_meV_per_atom": 23, "cohesive_energy_eV_per_atom": 3.68, "band_gap_eV": 0.0, "states_at_fermi_level_per_eV_per_atom": 0.21, "unenhanced_sommerfeld_coefficient_mJ_per_K2_per_mol_of_atoms": 0.5, "density_g_per_cm3": 10.23, "volume_Å3_per_atom": 15.88, "magnetic_order": "none", "formation_energy_with_spin_orbit_eV_per_atom": -0.566, "band_gap_with_spin_orbit_eV": 0.0, "states_at_fermi_level_with_spin_orbit_per_eV_per_atom": 0.22, "dimensions_of_bonding": 3, "is_polar": false, "nearest_neighbours_Å": {"Pt–Ga": 2.51, "Pt–Zn": 2.55, "Mg–Zn": 2.77}, "neighbours": {"Mg": "2 Zn at 2.77 Å, 6 Ga at 2.84 Å and 6 Pt at 2.93 Å", "Pt": "4 Ga (3 at 2.51 and 1 at 2.89 Å), 4 Zn (1 at 2.55 and 3 at 2.79 Å) and 3 Mg at 2.93 Å", "Zn": "4 Pt (1 at 2.55 and 3 at 2.79 Å), 1 Mg at 2.77 Å, 3 Zn at 2.82 Å and 3 Ga at 2.87 Å", "Ga": "4 Pt (3 at 2.51 and 1 at 2.89 Å), 3 Mg at 2.84 Å and 3 Zn at 2.87 Å"}, "shortest_distances_of_other_pairs_Å": {"Ga–Ga": 3.69, "Pt–Pt": 3.95}, "lowest_mixture_of_other_formulas": [{"formula": "MgPtGa", "space_group": "Pnma", "share_of_atoms": 0.429, "formation_energy_eV_per_atom": -0.782, "structure_is_by_analogy": true}, {"formula": "PtGa2", "space_group": "Fm-3m", "share_of_atoms": 0.214, "formation_energy_eV_per_atom": -0.63, "structure_is_from": "the Materials Project"}, {"formula": "Pt2Zn11", "space_group": "I-43m", "share_of_atoms": 0.186, "formation_energy_eV_per_atom": -0.306, "structure_is_by_analogy": true}, {"formula": "PtZn3", "space_group": "I4/mmm", "share_of_atoms": 0.171, "formation_energy_eV_per_atom": -0.441, "structure_is_from": "the Materials Project"}], "energy_above_that_mixture_meV_per_atom": 23}, "notes_on_the_results": {"notes": ["No lower state came from starting with parallel spins."]}, "run_times": {"relaxation_and_ground_state": ["The learned potential PET-MAD, first guess at the structure, which DFT may not use (7 atoms): 14 s on 4 vCPUs (AMD EPYC).", "Our DFT code, r²SCAN single point, 5 runs (7 atoms): from 6 s (320 k-points, light settings) to 13 s (864 k-points) on 4 vCPUs (AMD EPYC), summing to 47 s.", "Our DFT code, r²SCAN relaxation (7 atoms, 392 k-points, 6 steps): 15 s on 4 vCPUs (AMD EPYC).", "Our DFT code, r²SCAN single point with band energies (7 atoms, 500 k-points, bands at 213 k-points): 11 s on 4 vCPUs (AMD EPYC).", "Our DFT code, r²SCAN single point with density of states (7 atoms, 196 k-points, 1,568-point k-mesh for the density of states): 13 s on 4 vCPUs (AMD EPYC).", "Our DFT code, r²SCAN+SOC single point with density of states (7 atoms, 196 k-points, 1,568-point k-mesh for the density of states): 17 s on 16 vCPUs (AMD EPYC).", "Together these used 11 vCPU-minutes."]}}